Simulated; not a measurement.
{"material": "amorphous Si₉₅N₅ at 2.344 g/cm³", "family": "covalent amorphous films", "design": {"base": "Si", "second": "N", "second_percent": 5, "third": null, "third_percent": 0, "fourth": null, "fourth_percent": 0, "packing": 99}, "nominal_atomic_percent": {"N": 5.0, "Si": 95.0}, "method": "One cell of this glass, which learned potentials quenched from the melt and DFT then relaxed. One cell's values scatter about the glass's. Springs hindered gas molecules from forming while it was hot, and where there is Si they also hinder any O from bonding to C or H. The density is an input. So fast a quench leaves far more dangling bonds than a real film has, and the composition may really crystallise or unmix. VASP then calculated the cells in r²SCAN+rVV10 at one k-point, without spin. A cell counts as relaxed if no force is over 0.15 eV/Å. A learned potential proposes how the ions follow a strain or a field, and directions in which it slides are pinned. That can leave one cell's modulus a fifth too high. The moduli are Voigt's averages, an upper bound. Neighbours are counted within 0.4 Å of the sum of their covalent radii but not across four-membered rings, and their means are over the atoms other than hydrogen. The mean bond length averages each kind of bond's median, and leaves out bonds to hydrogen. The formation energy is from the elements' crystals and molecules, whose runs had their own cutoff and k-meshes, with no correction. The electrons' responses are plain r²SCAN's. The spectrum is of independent electrons on a finer mesh, with the empty bands raised by HSE06's shift. The index is at 633 nm, from ε∞ in a finite field, with that spectrum's dispersion. A defect's absorption can pull a cell's index below √ε∞.", "check_against_measurements": {"summary": "Against measurements on deposited films, at their measured densities, this method's mean error, and its root-mean-square error in a change, were: Young's modulus 15% high and 31% (9 cases, and 4 with no value); index 31% high and 76% (10 cases, and 7 with no value); dielectric constant κ 4% low and 23% (13 cases, and 1 with no value). Over amorphous materials of all sorts, they were 1% high and 2% for 50 bond lengths, and 1% high and 13% for 53 coordination numbers. The index did no better than predicting no change. No formation energy or thermal conductivity was compared.", "properties": {"Young's modulus": {"bar": "missed, with an error in a change of 31%, against a bar of 22% and 143% for predicting no change", "least_change_taken_as_resolved": "37%"}, "dielectric constant κ": {"bar": "missed, with an error in a change of 23%, against a bar of 15% and 40% for predicting no change", "least_change_taken_as_resolved": "27%"}, "mean bond length": {"bar": "missed, with an error in a change of 2.7% among films, against a bar of 2% and 22% for predicting no change", "least_change_taken_as_resolved": "4%"}, "mean coordination number": {"bar": "missed, with an error in a change of 13% (15% among films), against a bar of 10% and 69% for predicting no change", "least_change_taken_as_resolved": "17%"}}, "failed": {"refractive index": "an error in a change of 76%, against a bar of 3.5% and 18% for predicting no change"}}, "atoms_in_the_cell": {"N": 4, "Si": 93}, "density_g_per_cm3": 2.344, "youngs_modulus_gpa": 122.57, "mean_coordination": 3.938, "mean_bond_length_angstrom": 2.313, "formation_energy_ev_per_atom": 0.18, "pressure_gpa": 0.974, "bulk_modulus_gpa": 83.941, "shear_modulus_gpa": 48.769, "hse06_gap_between_levels_at_gamma_ev": 0.165, "failures": ["It gave no response to a field. Its gap in r²SCAN is under 0.25 eV, which is too narrow for a finite field."], "structure_from_the_learned_potential": {"cubic_cell_side_angstrom": 12.364, "positions_angstrom": {"N": [[9.951, 2.692, 10.489], [1.134, 8.741, 9.586], [2.669, 7.879, 11.745], [0.765, 7.464, 7.142]], "Si": [[0.164, 11.547, 11.992], [2.194, 4.564, 7.429], [3.915, 3.289, 6.5], [9.938, 6.148, 7.959], [2.211, 6.692, 6.56], [9.281, 8.027, 0.606], [2.388, 11.274, 11.171], [6.731, 11.491, 2.287], [11.08, 0.695, 5.212], [2.478, 10.167, 6.793], [4.4, 8.053, 9.022], [7.262, 3.707, 8.209], [0.261, 4.68, 10.457], [10.889, 6.286, 10.09], [0.096, 3.922, 6.472], [9.514, 5.867, 12.05], [2.726, 1.31, 5.958], [2.109, 1.579, 0.938], [8.965, 1.816, 1.503], [5.072, 4.47, 4.826], [2.502, 4.416, 9.727], [7.521, 7.885, 2.104], [0.795, 9.005, 7.922], [5.078, 1.776, 11.905], [1.306, 10.358, 4.806], [0.425, 1.636, 6.485], [6.754, 12.343, 5.619], [6.652, 6.334, 5.324], [5.712, 0.755, 3.662], [7.23, 10.052, 5.574], [4.772, 10.568, 1.62], [11.507, 7.243, 6.548], [5.278, 2.486, 8.218], [10.931, 9.648, 7.106], [10.375, 5.963, 3.259], [8.48, 3.37, 5.957], [2.368, 0.527, 9.48], [8.037, 9.888, 3.378], [8.637, 2.589, 11.633], [1.717, 6.358, 4.316], [2.306, 3.834, 0.779], [2.016, 8.509, 3.577], [3.874, 8.309, 6.784], [8.296, 3.506, 3.496], [11.964, 5.617, 4.884], [7.838, 9.679, 9.661], [10.376, 10.155, 3.149], [3.34, 0.851, 3.751], [4.085, 5.171, 1.224], [8.833, 1.044, 6.002], [10.862, 8.042, 2.364], [8.043, 5.927, 3.439], [3.733, 2.398, 10.03], [4.296, 5.924, 10.001], [8.596, 9.294, 7.38], [3.758, 12.345, 0.373], [6.565, 5.343, 9.86], [2.101, 2.761, 3.117], [6.69, 7.657, 9.3], [11.405, 10.737, 5.128], [9.085, 0.355, 8.245], [4.269, 8.85, 3.151], [8.98, 10.05, 11.746], [0.185, 0.997, 8.736], [1.393, 12.054, 3.183], [12.106, 8.284, 10.579], [7.131, 11.882, 9.285], [1.087, 7.494, 12.348], [5.423, 8.363, 1.111], [4.115, 6.977, 12.105], [7.857, 7.056, 7.323], [12.295, 10.867, 1.783], [5.536, 8.44, 5.142], [10.298, 3.964, 7.319], [7.505, 4.594, 11.863], [0.62, 8.682, 1.823], [2.668, 9.005, 10.404], [0.04, 1.462, 12.257], [5.804, 3.627, 0.954], [7.099, 0.856, 11.198], [12.346, 1.619, 3.448], [9.258, 2.58, 8.886], [11.154, 2.377, 1.595], [5.653, 0.251, 7.658], [3.4, 12.126, 7.553], [11.02, 10.378, 10.73], [11.04, 11.526, 8.688], [6.096, 3.018, 3.259], [8.153, 12.06, 0.565], [0.542, 5.239, 0.331], [3.259, 4.9, 3.4], [11.693, 2.538, 10.349], [10.884, 4.751, 1.327]]}}, "structure_relaxed_by_dft": {"cubic_cell_side_angstrom": 12.364, "positions_angstrom": {"N": [[9.973, 2.717, 10.491], [1.127, 8.75, 9.604], [2.663, 7.869, 11.741], [0.767, 7.459, 7.133]], "Si": [[0.179, 11.555, 12.003], [2.203, 4.559, 7.425], [3.906, 3.267, 6.484], [9.931, 6.158, 7.944], [2.216, 6.684, 6.545], [9.295, 8.016, 0.605], [2.395, 11.272, 11.163], [6.728, 11.48, 2.298], [11.071, 0.662, 5.199], [2.45, 10.171, 6.805], [4.393, 8.058, 9.013], [7.263, 3.71, 8.199], [0.268, 4.708, 10.452], [10.878, 6.309, 10.077], [0.096, 3.911, 6.482], [9.503, 5.857, 12.039], [2.72, 1.281, 5.947], [2.127, 1.61, 0.942], [8.962, 1.755, 1.502], [5.074, 4.457, 4.818], [2.51, 4.434, 9.731], [7.531, 7.879, 2.103], [0.786, 8.986, 7.932], [5.109, 1.763, 11.9], [1.314, 10.352, 4.807], [0.423, 1.619, 6.478], [6.748, 12.348, 5.608], [6.648, 6.354, 5.329], [5.708, 0.75, 3.652], [7.242, 10.064, 5.599], [4.766, 10.564, 1.618], [11.505, 7.233, 6.516], [5.27, 2.492, 8.217], [10.959, 9.679, 7.162], [10.373, 5.955, 3.268], [8.493, 3.386, 5.941], [2.358, 0.536, 9.48], [8.033, 9.879, 3.389], [8.666, 2.573, 11.646], [1.714, 6.346, 4.298], [2.315, 3.85, 0.685], [2.026, 8.499, 3.586], [3.862, 8.325, 6.781], [8.318, 3.497, 3.487], [11.976, 5.589, 4.873], [7.838, 9.668, 9.669], [10.369, 10.137, 3.156], [3.333, 0.854, 3.733], [4.078, 5.175, 1.198], [8.833, 1.047, 6.003], [10.866, 8.029, 2.371], [8.035, 5.929, 3.453], [3.729, 2.402, 10.037], [4.301, 5.937, 9.993], [8.627, 9.303, 7.398], [3.766, 12.337, 0.366], [6.56, 5.333, 9.847], [2.103, 2.782, 3.117], [6.678, 7.655, 9.316], [11.404, 10.691, 5.141], [9.058, 0.378, 8.262], [4.273, 8.85, 3.144], [8.983, 10.036, 11.758], [0.182, 1.03, 8.736], [1.387, 12.038, 3.204], [12.088, 8.309, 10.6], [7.113, 11.871, 9.289], [1.073, 7.511, 12.362], [5.432, 8.355, 1.112], [4.121, 6.976, 12.106], [7.846, 7.073, 7.332], [12.29, 10.864, 1.789], [5.531, 8.467, 5.151], [10.307, 3.976, 7.326], [7.505, 4.565, 11.844], [0.621, 8.683, 1.834], [2.673, 9.005, 10.404], [0.043, 1.472, 12.265], [5.812, 3.632, 0.953], [7.13, 0.854, 11.189], [12.353, 1.615, 3.457], [9.261, 2.596, 8.893], [11.139, 2.356, 1.607], [5.651, 0.257, 7.655], [3.399, 12.115, 7.564], [11.013, 10.413, 10.732], [11.014, 11.568, 8.691], [6.113, 3.012, 3.256], [8.129, 12.024, 0.561], [0.521, 5.252, 0.352], [3.263, 4.918, 3.381], [11.719, 2.571, 10.356], [10.856, 4.735, 1.333]]}}, "run_times": ["melt and quenches on learned NEPs in LAMMPS, and an anneal on PET-MAD-S 1.6, 6 runs (97 to 101 atoms): 4,292 to 10,127 s each on 4 vCPUs (AMD EPYC).", "r²SCAN+rVV10 relaxation in VASP, 6 runs (97 to 101 atoms): 320 to 1,167 s each on 16 vCPUs (AMD EPYC, Intel Xeon).", "r²SCAN response to a field in VASP, 3 runs (97 to 101 atoms): 936 to 2,912 s each on 16 vCPUs (AMD EPYC, Intel Xeon).", "r²SCAN+rVV10 force constants in VASP, 3 runs (97 to 101 atoms): 552 to 1,569 s each on 16 vCPUs (AMD EPYC, Intel Xeon).", "r²SCAN+rVV10 elastic constants in VASP, 6 runs (97 to 101 atoms): 986 to 2,126 s each on 16 vCPUs (AMD EPYC, Intel Xeon).", "HSE06 levels in VASP, 4 runs (97 to 101 atoms): 149 to 252 s each on 16 vCPUs (AMD EPYC, Intel Xeon).", "r²SCAN optical spectrum in VASP, 4 runs (97 to 101 atoms): 777 to 1,141 s each on 16 vCPUs (AMD EPYC).", "r²SCAN response to a field in VASP, with no result: 51 s on 16 vCPUs (Intel Xeon)."]}